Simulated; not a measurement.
{"material": "amorphous Al₀.₇Ta₀.₃O₁.₅₄N₀.₁₇ on Si", "family": "amorphous insulators on silicon, germanium and other cubic channels", "design": {"channel": "Si", "host": "Al", "guest": "Ta", "share": 0.3, "nitrogen": 0.1}, "what": "one cell of amorphous Al₀.₇Ta₀.₃O₁.₅₄N₀.₁₇", "formula": "Al30Ta13N7O67", "method": "Quenched from the melt with the learned potential PET-MAD, which also gave the vibrations, and relaxed with its cell in r²SCAN (our DFT code). The gap with vibrations is from one snapshot, so its difference from the gap at rest is noisy. A gap is at Γ. It passes over one filled level for every 20 anions, and up to as many empty ones that are spread over fewer than ten atoms. Our DFT code is version 0.2.0, and VASP is version 6.6.1, in our patched build r10. PET-MAD gives forces in two ways, as the gradient of its energy and by a quicker direct prediction, which needn't agree with it. This cell was quenched with the gradient, and the glasses in the method's own check against measurements with the direct forces. The optical permittivity is from r²SCAN in VASP.", "check_against_measurements": {"summary": "This method failed its check, against internal photoemission from one group on 12 channels and photoemission from seven groups on silicon. Between channels, a change in the insulator's conduction edge over the channel's valence edge was 0.68 eV off (root mean square), where 0.5 was allowed and predicting no change gives 0.70. A change of insulator was 0.69 eV off for electrons, against 0.64, and 0.87 for holes, against 0.92. Without silica, both were about twice as far off as predicting no change. Against internal photoemission, the conduction edges of insulators other than silica lay 0.5 eV too low on silicon, on average, and 0.5 eV too high on germanium. Barriers for holes were 0.7 eV too high on average, and Al₂O₃'s and HfO₂'s on silicon 0.9 to 2.3 eV too high. Nine of the alloy channels weren't compared, SiGe among them. The channel's gap, which the barrier for electrons subtracts, is unchecked, as are the density, the permittivity and the bonds.", "properties": {}}, "caveats": ["By our own rule, a cell is partly crystallised if its cations' strongest Bragg peak is over half a perfect crystal's. Glassy ones have 0.15 to 0.4 of it, and some lie between.", "The hybrid's gaps of these glasses can miss those of real films by about 2 eV either way. Silica's is 9.9 eV against a measured 8.9 (Afanas'ev and Stesmans, 2000)."], "quench_ps": 14.4, "partly_crystallised": false, "density_g_cm3": 5.039, "optical_permittivity_zz": 3.449, "gap_ev": {"r2scan": 4.141, "hse06": 5.182, "dielectric_dependent_pbe0": 6.303, "dielectric_dependent_pbe0_with_vibrations": 6.283}, "cations": {"Al": {"anions_around": 4.4, "median_bond_angstrom": 1.807}, "Ta": {"anions_around": 5.769, "median_bond_angstrom": 1.982}}, "largest_force_left_ev_angstrom": 0.05, "structure_from_learned_potential": {"lattice_angstrom": [[11.283, 0.0, 0.0], [0.0, 11.283, 0.0], [0.0, 0.0, 11.283]], "sites_fractional": [["O", 0.0234, 0.054, 0.1912], ["Al", 0.8901, 0.031, 0.816], ["O", 0.6253, 0.8656, 0.3553], ["O", 0.9156, 0.7163, 0.7093], ["Al", 0.9198, 0.0418, 0.3041], ["O", 0.8263, 0.3641, 0.2779], ["Ta", 0.1375, 0.4463, 0.7131], ["Ta", 0.5912, 0.0301, 0.9365], ["Al", 0.1364, 0.1594, 0.755], ["O", 0.8746, 0.7499, 0.3075], ["O", 0.3802, 0.6674, 0.8336], ["Al", 0.5237, 0.7457, 0.2894], ["O", 0.3172, 0.5485, 0.3778], ["Ta", 0.4822, 0.4935, 0.372], ["O", 0.9125, 0.279, 0.4981], ["O", 0.1331, 0.1128, 0.5971], ["Al", 0.3059, 0.0624, 0.4406], ["Al", 0.3909, 0.0499, 0.7199], ["N", 0.7373, 0.0871, 0.8705], ["Ta", 0.2828, 0.5891, 0.215], ["O", 0.9689, 0.8539, 0.5271], ["O", 0.1839, 0.9263, 0.0683], ["O", 0.6393, 0.7568, 0.1652], ["O", 0.9951, 0.4035, 0.0678], ["O", 0.6212, 0.2208, 0.2525], ["Ta", 0.933, 0.7435, 0.9123], ["O", 0.7317, 0.2501, 0.6879], ["O", 0.1408, 0.7651, 0.8734], ["Ta", 0.161, 0.3686, 0.9781], ["O", 0.5233, 0.4263, 0.7925], ["O", 0.1349, 0.8766, 0.6609], ["Al", 0.8655, 0.4562, 0.983], ["O", 0.5033, 0.81, 0.6049], ["O", 0.5483, 0.8568, 0.9148], ["O", 0.5721, 0.6524, 0.4108], ["O", 0.4875, 0.1585, 0.946], ["O", 0.9494, 0.6097, 0.5115], ["Al", 0.6837, 0.0834, 0.6913], ["Ta", 0.0087, 0.6732, 0.367], ["O", 0.0141, 0.5358, 0.2829], ["O", 0.4885, 0.263, 0.6515], ["Ta", 0.6079, 0.6649, 0.5808], ["Al", 0.9673, 0.4007, 0.2265], ["Al", 0.3889, 0.3168, 0.7734], ["O", 0.0007, 0.7514, 0.0625], ["Al", 0.7158, 0.0999, 0.2025], ["Al", 0.7883, 0.2762, 0.4018], ["Ta", 0.0935, 0.0633, 0.0437], ["O", 0.9085, 0.5758, 0.8976], ["O", 0.8098, 0.9632, 0.2199], ["O", 0.6626, 0.3297, 0.4768], ["N", 0.112, 0.3054, 0.8333], ["Al", 0.5833, 0.5236, 0.1154], ["O", 0.8053, 0.9762, 0.6859], ["O", 0.5152, 0.5012, 0.5494], ["Al", 0.0851, 0.9666, 0.5341], ["Al", 0.6969, 0.3455, 0.1754], ["O", 0.1456, 0.0412, 0.8624], ["O", 0.5519, 0.3735, 0.0741], ["O", 0.7777, 0.7758, 0.9565], ["O", 0.3047, 0.1758, 0.7556], ["Al", 0.82, 0.1926, 0.9651], ["Al", 0.7489, 0.8285, 0.2592], ["O", 0.2564, 0.6752, 0.058], ["Al", 0.4419, 0.2763, 0.0346], ["Al", 0.0658, 0.7368, 0.6154], ["N", 0.1684, 0.2142, 0.0814], ["O", 0.4214, 0.3377, 0.3583], ["O", 0.6349, 0.0451, 0.5427], ["O", 0.2036, 0.9445, 0.4272], ["O", 0.7374, 0.7589, 0.5577], ["O", 0.1281, 0.3508, 0.5685], ["Ta", 0.524, 0.9522, 0.4694], ["O", 0.3802, 0.0144, 0.5703], ["Al", 0.88, 0.2943, 0.7387], ["Al", 0.2464, 0.8001, 0.3863], ["N", 0.4545, 0.6044, 0.2089], ["O", 0.3442, 0.9106, 0.7884], ["O", 0.6231, 0.0208, 0.0977], ["O", 0.614, 0.4628, 0.2667], ["O", 0.7728, 0.2167, 0.1051], ["Al", 0.4637, 0.8009, 0.7743], ["N", 0.2357, 0.4313, 0.1591], ["Al", 0.2426, 0.655, 0.9032], ["Al", 0.184, 0.8983, 0.8066], ["O", 0.5701, 0.6119, 0.9836], ["Al", 0.1457, 0.7815, 0.1072], ["N", 0.4501, 0.0614, 0.364], ["Al", 0.4792, 0.2035, 0.3002], ["O", 0.1226, 0.6059, 0.6827], ["O", 0.2297, 0.1886, 0.3852], ["O", 0.8022, 0.136, 0.3377], ["O", 0.1464, 0.7191, 0.4788], ["Al", 0.8783, 0.5667, 0.6469], ["O", 0.7235, 0.5305, 0.6367], ["O", 0.1693, 0.5185, 0.8958], ["Al", 0.5088, 0.5708, 0.845], ["O", 0.9446, 0.0972, 0.9668], ["O", 0.748, 0.4747, 0.0832], ["O", 0.9439, 0.432, 0.6957], ["O", 0.4005, 0.8131, 0.3638], ["Ta", 0.2301, 0.2773, 0.2271], ["O", 0.8418, 0.3279, 0.8912], ["O", 0.9592, 0.1575, 0.7424], ["Al", 0.849, 0.8413, 0.6247], ["O", 0.0057, 0.0647, 0.4312], ["O", 0.3845, 0.2153, 0.1709], ["Al", 0.6339, 0.7547, 0.0049], ["O", 0.3364, 0.3419, 0.9364], ["O", 0.5784, 0.6765, 0.7529], ["O", 0.5432, 0.0353, 0.7551], ["Ta", 0.61, 0.3677, 0.6292], ["O", 0.0659, 0.3004, 0.3041], ["O", 0.2987, 0.4268, 0.7092], ["Ta", 0.0679, 0.2295, 0.473], ["O", 0.9581, 0.8967, 0.8445], ["N", 0.1667, 0.7266, 0.261]]}, "structure_after_r2scan": {"lattice_angstrom": [[11.212, -0.064, 0.126], [-0.064, 11.254, -0.068], [0.126, -0.068, 11.315]], "sites_fractional": [["O", 0.0285, 0.0484, 0.191], ["Al", 0.8899, 0.0296, 0.8155], ["O", 0.6268, 0.8676, 0.3554], ["O", 0.9164, 0.7141, 0.7069], ["Al", 0.9205, 0.0408, 0.3027], ["O", 0.8248, 0.3706, 0.2796], ["Ta", 0.1406, 0.446, 0.7118], ["Ta", 0.5894, 0.0302, 0.9376], ["Al", 0.1378, 0.1584, 0.7519], ["O", 0.8762, 0.7532, 0.3084], ["O", 0.3812, 0.6661, 0.8354], ["Al", 0.524, 0.7467, 0.2914], ["O", 0.3094, 0.5481, 0.3776], ["Ta", 0.4763, 0.4964, 0.3756], ["O", 0.9122, 0.2813, 0.4976], ["O", 0.1377, 0.1133, 0.5923], ["Al", 0.3026, 0.0673, 0.448], ["Al", 0.3923, 0.0476, 0.7224], ["N", 0.7368, 0.0885, 0.8698], ["Ta", 0.2801, 0.5895, 0.2152], ["O", 0.9704, 0.8488, 0.5243], ["O", 0.1868, 0.9244, 0.0589], ["O", 0.6404, 0.7563, 0.1661], ["O", 0.9944, 0.4043, 0.0677], ["O", 0.6209, 0.2224, 0.254], ["Ta", 0.9349, 0.7437, 0.9142], ["O", 0.7336, 0.2487, 0.6873], ["O", 0.1381, 0.7615, 0.8693], ["Ta", 0.1596, 0.368, 0.9748], ["O", 0.5247, 0.4274, 0.7922], ["O", 0.1332, 0.8785, 0.6601], ["Al", 0.8661, 0.4565, 0.9842], ["O", 0.5015, 0.8064, 0.6087], ["O", 0.5466, 0.8558, 0.9182], ["O", 0.5678, 0.655, 0.4126], ["O", 0.4849, 0.1574, 0.9472], ["O", 0.9474, 0.6039, 0.5082], ["Al", 0.6853, 0.0817, 0.691], ["Ta", 0.0086, 0.6759, 0.3688], ["O", 0.0203, 0.5395, 0.279], ["O", 0.4914, 0.2594, 0.6545], ["Ta", 0.6061, 0.6639, 0.5818], ["Al", 0.9677, 0.4037, 0.2266], ["Al", 0.3902, 0.3165, 0.7736], ["O", 0.9995, 0.7552, 0.0641], ["Al", 0.7168, 0.1027, 0.2016], ["Al", 0.7906, 0.2784, 0.4007], ["Ta", 0.0918, 0.0592, 0.0385], ["O", 0.9109, 0.5761, 0.899], ["O", 0.8101, 0.9645, 0.2162], ["O", 0.6645, 0.3278, 0.4777], ["N", 0.1129, 0.3048, 0.8302], ["Al", 0.5831, 0.5254, 0.1167], ["O", 0.8065, 0.9728, 0.686], ["O", 0.5162, 0.5002, 0.5504], ["Al", 0.0827, 0.9667, 0.5335], ["Al", 0.6951, 0.3491, 0.1784], ["O", 0.1441, 0.0407, 0.8584], ["O", 0.5501, 0.3746, 0.0763], ["O", 0.7775, 0.7767, 0.9568], ["O", 0.3057, 0.1739, 0.756], ["Al", 0.8197, 0.1937, 0.9652], ["Al", 0.751, 0.8292, 0.2584], ["O", 0.2513, 0.6721, 0.0576], ["Al", 0.44, 0.2775, 0.035], ["Al", 0.0687, 0.7358, 0.6163], ["N", 0.1665, 0.2121, 0.0736], ["O", 0.4254, 0.3383, 0.3687], ["O", 0.6364, 0.0438, 0.5436], ["O", 0.2028, 0.9464, 0.4272], ["O", 0.7381, 0.7564, 0.5548], ["O", 0.1305, 0.3486, 0.5679], ["Ta", 0.522, 0.9544, 0.4694], ["O", 0.3776, 0.0122, 0.5731], ["Al", 0.8812, 0.2931, 0.7385], ["Al", 0.2473, 0.8026, 0.3877], ["N", 0.4514, 0.6078, 0.2092], ["O", 0.3434, 0.9083, 0.7905], ["O", 0.6235, 0.023, 0.0971], ["O", 0.6097, 0.4671, 0.2677], ["O", 0.774, 0.2211, 0.1056], ["Al", 0.4649, 0.8005, 0.7764], ["N", 0.2366, 0.4277, 0.1591], ["Al", 0.2409, 0.6549, 0.9032], ["Al", 0.182, 0.8966, 0.8054], ["O", 0.5701, 0.6121, 0.9849], ["Al", 0.1457, 0.7831, 0.1087], ["N", 0.4493, 0.0649, 0.3694], ["Al", 0.4769, 0.2058, 0.3019], ["O", 0.126, 0.6054, 0.6793], ["O", 0.2282, 0.1881, 0.3801], ["O", 0.8056, 0.1395, 0.3335], ["O", 0.148, 0.7173, 0.4783], ["Al", 0.8789, 0.5633, 0.6457], ["O", 0.7228, 0.5288, 0.6385], ["O", 0.1687, 0.5175, 0.8933], ["Al", 0.5112, 0.572, 0.8464], ["O", 0.9428, 0.0974, 0.9672], ["O", 0.7474, 0.4775, 0.085], ["O", 0.9452, 0.4314, 0.6958], ["O", 0.402, 0.8156, 0.3686], ["Ta", 0.224, 0.2724, 0.2208], ["O", 0.8427, 0.3283, 0.891], ["O", 0.9602, 0.1559, 0.7408], ["Al", 0.8492, 0.8371, 0.6239], ["O", 0.0015, 0.0634, 0.4329], ["O", 0.384, 0.2156, 0.1731], ["Al", 0.6327, 0.7561, 0.0068], ["O", 0.3371, 0.3421, 0.9356], ["O", 0.5824, 0.6789, 0.7552], ["O", 0.5444, 0.0301, 0.7563], ["Ta", 0.6133, 0.3665, 0.6298], ["O", 0.061, 0.2994, 0.3028], ["O", 0.302, 0.4247, 0.7069], ["Ta", 0.0672, 0.2295, 0.4705], ["O", 0.9586, 0.897, 0.8457], ["N", 0.1686, 0.733, 0.2615]]}, "run_times": ["r²SCAN and HSE06 on the channel's crystal in our DFT code (8 atoms): 26 s on 16 vCPUs (Intel Xeon).", "melt and quench of the insulator on the channel with PET-MAD, 10 runs (231 atoms): 441 to 1,601 s each on 16 vCPUs (AMD EPYC, Intel Xeon).", "r²SCAN relaxation of the stack in our DFT code, 10 runs (231 atoms): 153 to 360 s each on 16 vCPUs (AMD EPYC, Intel Xeon).", "melt, quench and vibrations of the glass with PET-MAD, on its energy's gradient, 6 runs (117 atoms): 4,032 to 4,172 s each on 4 vCPUs (AMD EPYC).", "r²SCAN relaxation of the glass in our DFT code, 6 runs (117 atoms): 102 to 242 s each on 16 vCPUs (AMD EPYC, Intel Xeon).", "levels of the glass in our DFT code, once with HSE06 and twice with dielectric-dependent PBE0, 6 runs (117 atoms): 168 to 383 s each on 16 vCPUs (AMD EPYC, Intel Xeon)."]}